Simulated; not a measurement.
{"formula": "Zr2CoAu", "space_group": "Amm2", "property": "Mössbauer parameters", "of": {"nucleus": "197Au"}, "method": {"name": "r²SCAN", "program": "dft", "known_error": "Those of linear gold(I) were 11 to 38% too small, and those of square-planar gold(III) up to 1.9 mm/s off, most of all where the measured one is near zero. These runs use the DFT code's usual PAW data, as the ground state did."}, "notes": ["The hyperfine field rests on the calculated magnetic order, leaves out its orbital and dipolar parts, which can be as large, and isn't given as a value. It has hardly been tested at this nucleus, and may be several times off.", "Spin–orbit coupling is left out, which can move the gradients at and beside Au. In our tests it moved some heavy elements' by next to nothing, and Bi's in Bi₂Se₃ by over half.", "The gradients are those of the magnetic state, whose order, uneven filling of the orbitals or slight distortion can give a site a gradient or an asymmetry that the structure's symmetry forbids.", "The line was fitted to shifts from −1.47 to +2.45 mm/s, so one outside that range may be further off.", "The remaining notes are on the crystal's structure and ground state.", "r²SCAN puts the magnetic metals Cr, Fe and Co too low in energy beside many of their compounds, so one that has been made can seem unstable, most of all where that element is among its competing phases.", "r²SCAN can give a metal moments that are too large, or that the real one lacks, and can choose the wrong order."], "values": {"sites": {"Au": {"isomer_shift_mm_per_s": null, "quadrupole_splitting_mm_per_s": 3.86, "Vzz_1e21_V_per_m2": 36.3, "asymmetry": 0.09, "Vzz_axis": "along b", "contact_hyperfine_field_T": null}}}, "structure": {"cell": {"a": 4.27, "b": 3.362, "c": 10.347}, "sites": [["Zr", "2a", 0, 0, 0], ["Zr", "2b", 0.5, 0, 0.2918], ["Co", "2a", 0, 0, 0.7438], ["Au", "2b", 0.5, 0, 0.5686]], "relaxed_in": "r²SCAN", "starting_structure": "a calculated one from the Alexandria database"}, "ground_state": {"method": "r²SCAN", "program": "dft", "energy_above_hull_meV_per_atom": 66, "magnetic_order": "antiferromagnetic"}, "notes_on_the_results": {"notes": ["The parameters are for atoms at rest. Velocities are for the γ ray of 77.3 keV. The splitting has the sign of eQVzz, for the ground level's tabulated quadrupole moment Q of +547 mb (Stone, IAEA, INDC(NDS)-0833, 2021).", "At Au the isomer shift comes out as +7.29 mm/s.", "At Au the calculation gives a contact hyperfine field of zero.", "By Löwdin's projections in the DFT code, Au's d orbitals hold 9.45 electrons, and dxy + dx²−y² − (dxz + dyz)/2 − dz² is −0.04, with z along the axis of Vzz. These counts move charge from anions to cations, so they compare only between sites with like neighbours, and to about 0.03 electron. A positive imbalance makes Vzz more positive, but uneven p orbitals, which aren't counted, often outweigh it.", "The isomer shift is against a source in Pt, from the density at the nucleus by a straight line that is fitted to the measured shifts of 12 sites. It misses those by nearly a fifth of their range, so the shift isn't given as a value."]}, "run_times": {"this_property": ["r²SCAN single point with electric field gradients (8 atoms, 2,688 k-points, spin-polarised): 3.3 min on 16 vCPUs (Intel Xeon).", "r²SCAN single point with electric field gradients on a coarser k-mesh as a check (8 atoms, 1,280 k-points, spin-polarised): 4.5 min on 16 vCPUs (Intel Xeon).", "r²SCAN single point (8 atoms, 1,500 k-points, spin-polarised): 81 s on 16 vCPUs (AMD EPYC).", "Together these used 2.4 vCPU-hours."]}}